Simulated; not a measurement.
{"series": "Al(EtCp)(CH3)* → Al(EtCp)* + CH3* (EtCp is ethylcyclopentadienyl, C7H9), on the clean faces of conductors", "what_changes": "the face", "about": "These values are gathered from the members' own records, and the series may have further members that aren't given here. A pair of members is compared in the methods that have both. The methods disagree on it if two put it in opposite orders, each by more than any stated margin, and it's otherwise too close to tell if one is within that margin. Signs are counted likewise. A percentage is null where the mean size is within the margin. Agreement between methods doesn't show that they're right.", "quantities": [{"quantity": "the reaction's energy, in eV", "methods_and_checks": ["Plane-wave PAW DFT. rev-vdW-DF2 made the structures and vibrations, from starts that learned potentials proposed, and r²SCAN+rVV10, optB88-vdW and RPBE are single points on those structures. optB88-vdW is close kin to rev-vdW-DF2, so their agreement shows little, and RPBE has no dispersion, so it binds large fragments too weakly. A star marks what is adsorbed. Each fragment is alone in its cell on a clean face, where a film that grows is crowded and rough. Energies are electronic, with no zero-point energy unless they say so. Against 9 binding energies of H, O and small molecules on Ru, Rh and Ir, derived from measurements, the mean absolute error was 0.33 eV (29% of the mean size) in rev-vdW-DF2, 0.49 (43%) in r²SCAN+rVV10, 0.33 (29%) in optB88-vdW and 0.29 (25%) in RPBE. In rev-vdW-DF2, all of them were too strong. RPBE's error is mostly that of NH₃ and two alkanes, which it binds too weakly or not at all. In rev-vdW-DF2, 7 differences between them of over 0.2 eV (0.61 on average) were 25% off, and 100% had the right sign. So rev-vdW-DF2 missed our pass mark (0.2 eV and 25%, with differences under 50% off and 85% right in sign). Trends between faces are barely tested. No measured case had a halogen, a precursor or a large ligand, or was on Mo or a compound. In all 26 whole reactions that were checked against tabulated enthalpies (of metal halides, carbonyls and RuO₄), all four methods put the way from the gaseous precursor to the film too far uphill, by a mean 1.6 to 1.9 eV a molecule (47% to 57% of the mean size). Their spread doesn't show this error, and how it's shared among the steps is unknown."], "members": [{"member": "CoAl(110)", "note": "Al(EtCp)(CH3)* has a ring that lies on the slab, and holds its Al by only one carbon, so it's well on the way to splitting.", "rev-vdW-DF2": 0.17, "r²SCAN+rVV10": 0.23, "optB88-vdW": 0.08, "RPBE": -0.49}, {"member": "IrAl(110)", "note": "Al(EtCp)(CH3)* has a ring that lies on the slab, and holds its Al by only one carbon, so it's well on the way to splitting.", "rev-vdW-DF2": 0.39, "r²SCAN+rVV10": 0.52, "optB88-vdW": 0.21, "RPBE": -0.18}, {"member": "NiAl(100)", "note": "Al(EtCp)(CH3)* has a ring that lies on the slab, and holds its Al by only one carbon, so it's well on the way to splitting. Al(EtCp)* has a ring that lies on the slab, and holds its Al by only one carbon, so it's well on the way to splitting.", "rev-vdW-DF2": -0.36, "r²SCAN+rVV10": -0.43, "optB88-vdW": -0.33, "RPBE": -0.24}, {"member": "NiAl(110)", "rev-vdW-DF2": -0.09, "r²SCAN+rVV10": -0.36, "optB88-vdW": 0.05, "RPBE": -0.23}, {"member": "Ni₂Al₃(10-11)", "note": "Al(EtCp)(CH3)* has a ring that lies on the slab, and holds its Al by only one carbon, so it's well on the way to splitting.", "rev-vdW-DF2": -0.39, "r²SCAN+rVV10": -0.44, "optB88-vdW": -0.37, "RPBE": -0.94}, {"member": "RuAl(100)", "rev-vdW-DF2": 0.5, "r²SCAN+rVV10": 0.52, "optB88-vdW": 0.44, "RPBE": -0.01}, {"member": "RuAl(110)", "note": "Al(EtCp)(CH3)* has a ring that lies on the slab, and holds its Al by only one carbon, so it's well on the way to splitting.", "rev-vdW-DF2": 0.24, "r²SCAN+rVV10": 0.08, "optB88-vdW": 0.2, "RPBE": -0.23}]}, {"quantity": "the barrier, as the rise from the reactants to the highest of them, the top and the products, in eV"}]}